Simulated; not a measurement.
{"formula": "Zr2RuGa3", "space_group": "P6_3/mmc", "property": "Mössbauer parameters", "of": {"nucleus": "99Ru"}, "method": {"name": "r²SCAN", "program": "dft", "known_error": "In our tests its isomer shifts missed 11 measured ones by 0.06 mm/s on average, of a range of 1.9."}, "notes": ["The parameters are for atoms at rest. Velocities are for the γ ray of 89.4 keV. The coupling is eQVzz, for the excited level's tabulated quadrupole moment Q of +231 mb (Stone, IAEA, INDC(NDS)-0833, 2021).", "The hyperfine field rests on the calculated magnetic order, leaves out its orbital and dipolar parts, which can be as large, and isn't given as a value. In our tests on two oxides, with parallel spins, it was 0.9 and 2.9 times the measured one.", "The isomer shift is against Ru metal, from the density at the nucleus by a straight line that is fitted to the measured shifts of 11 sites. Four of those are complex ions, which we calculated in salts of our own choice. We haven't compared this nucleus's calculated couplings with measured ones.", "The gradients are those of the magnetic state, whose order, uneven filling of the orbitals or slight distortion can give a site a gradient or an asymmetry that the structure's symmetry forbids."], "caution": "The crystal's structure or ground state is in some doubt; see the notes after the results.", "structure": {"cell": {"a": 5.243, "c": 8.412}, "sites": [["Zr", "4f", "1/3", "2/3", 0.0573], ["Ru", "2a", 0, 0, 0], ["Ga", "6h", 0.832, 0.664, 0.25]], "relaxed_in": "r²SCAN", "starting_structure": "a calculated one from the Alexandria database"}, "values": {"sites": {"Ru": {"isomer_shift_mm_per_s": -0.29, "quadrupole_coupling_mm_per_s": 0.37, "Vzz_1e21_V_per_m2": 4.82, "asymmetry": 0, "Vzz_axis": "along c", "contact_hyperfine_field_T": null}}}, "ground_state": {"method": "r²SCAN", "program": "dft", "energy_above_hull_meV_per_atom": 26, "magnetic_order": "ferromagnetic"}, "notes_on_the_results": {"notes": ["At Ru the calculation gives a contact hyperfine field of −7.4 T, counted as positive along the crystal's net spin moment.", "By Löwdin's projections, Ru's d orbitals hold 7.39 electrons, and dxy + dx²−y² − (dxz + dyz)/2 − dz² is +0.02, with z along the axis of Vzz. These counts move charge from anions to cations, so they compare only between sites with like neighbours, and to about 0.03 electron. A positive imbalance makes Vzz more positive, but uneven p orbitals, which aren't counted, often outweigh it.", "The remaining notes are on the crystal's structure and ground state.", "DFT often gives a metal weak moments that the real one lacks, so this one's may not be real."]}, "run_times": {"this_property": ["r²SCAN single point with electric field gradients, 2 runs (12 atoms, spin-polarised): 22 s (600 k-points) and 40 s (1,152 k-points) on 16 vCPUs (AMD EPYC).", "r²SCAN single point (12 atoms, 600 k-points, spin-polarised): 26 s on 16 vCPUs (AMD EPYC).", "Together these used 23 vCPU-minutes."]}}